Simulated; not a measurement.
{"material": "amorphous Ta₂O₅ on InGaP₂", "family": "amorphous insulators on silicon, germanium and other cubic channels", "design": {"channel": "InGaP2", "host": "Ta", "guest": null, "share": 0.5, "nitrogen": 0}, "what": "one periodic stack of amorphous Ta₂O₅ and InGaP₂(001), with two interfaces", "formula": "Ga24In24Ta36O102P40", "method": "A stack is periodic, with two abrupt interfaces on InGaP₂(001), and has no native oxide, interlayer, hydrogen or fixed charge. Both of the channel's faces end in Ga and In. The insulator has just enough extra anions to take the electrons of the faces' cut bonds. The channel is an unstrained, ordered cell of eight atoms, and not a random alloy. The insulator was melted and quenched between the faces by the learned potential PET-MAD, with every mass set to 25 u, under restraints that keep the channel whole, its back bonds free of anions, the anions apart and the film unpolarised. Then r²SCAN relaxed it for up to about eight steps at one k-point, with the channel's inner planes held, and lined up the two sides by the potentials at their atoms. The insulator's edges are medians over 6 cells of the glass alone, which PET-MAD quenched and r²SCAN relaxed. They are from PBE0 with 1/ε∞ of exact exchange, in one snapshot of PET-MAD's zero-point and 300 K vibrations. The channel's edges are HSE06's at r²SCAN's lattice, with the valence edge raised as spin–orbit coupling raises r²SCAN's. The code is our DFT code, but for the channel's lattice and spin–orbit shift and the glass's ε∞, which are VASP's.", "check_against_measurements": {"summary": "This method failed its check, against internal photoemission from one group on 12 channels and photoemission from seven groups on silicon. Between channels, a change in the insulator's conduction edge over the channel's valence edge was 0.68 eV off (root mean square), where 0.5 was allowed and predicting no change gives 0.70. A change of insulator was 0.69 eV off for electrons, against 0.64, and 0.87 for holes, against 0.92. Without silica, both were about twice as far off as predicting no change. Against internal photoemission, the conduction edges of insulators other than silica lay 0.5 eV too low on silicon, on average, and 0.5 eV too high on germanium. Barriers for holes were 0.7 eV too high on average, and Al₂O₃'s and HfO₂'s on silicon 0.9 to 2.3 eV too high. Nine of the alloy channels weren't compared, SiGe among them. The channel's gap, which the barrier for electrons subtracts, is unchecked, as are the density, the permittivity and the bonds.", "properties": {}}, "caveats": ["The potential feels no long-range field, and it sets where the ions near the interface end up, and so the interface's dipole. Melting eight pairs again in r²SCAN moved their mean barriers by up to 0.7 eV, and the standard errors leave that out.", "A stack has a gap if r²SCAN gives it over 0.3 eV at its one k-point. The others are averaged in, and the mean is unsound if they are the majority.", "By our own rule, a cell is partly crystallised if its cations' strongest Bragg peak is over half a perfect crystal's. Glassy ones have 0.15 to 0.4 of it, and some lie between.", "The hybrid's gaps of these glasses can miss those of real films by about 2 eV either way. Silica's is 9.9 eV against a measured 8.9 (Afanas'ev and Stesmans, 2000)."], "this_stack": {"electron_barrier_ev": 0.863, "hole_barrier_ev": 3.075, "r2scan_gap_at_one_k_point_ev": 1.9}, "mean_of_all_stacks": {"electron_barrier_ev": 1.179, "hole_barrier_ev": 2.759, "percent_with_a_gap": 100.0}, "partly_crystallised": false, "strongest_bragg_peak_of_the_cations": 0.218, "mean_atom_of_the_channel_faces": {"bonds_to_insulator_anions": 2.5, "bonds_to_insulator_cations": 0.062, "bonds_along_the_face": 0.0, "share_with_under_four_bonds": 0.0}, "largest_force_left_ev_angstrom": 0.058, "quench_ps": 13.8, "structure_from_learned_potential": {"lattice_angstrom": [[11.355, 0.0, 0.0], [0.0, 11.355, 0.0], [0.0, 0.0, 32.251]], "sites_fractional": [["Ga", 0.9928, 0.975, 0.437], ["In", 0.2656, 0.3005, 0.4412], ["Ga", 0.0416, 0.5149, 0.4341], ["In", 0.2557, 0.7656, 0.4449], ["Ga", 0.4691, 0.0004, 0.4389], ["In", 0.7645, 0.2628, 0.4478], ["Ga", 0.4945, 0.5124, 0.4387], ["In", 0.7668, 0.7637, 0.45], ["P", 0.1202, 0.374, 0.3886], ["P", 0.3831, 0.143, 0.3956], ["P", 0.1202, 0.8711, 0.3928], ["P", 0.3887, 0.6421, 0.3954], ["P", 0.6142, 0.3709, 0.4006], ["P", 0.8867, 0.1278, 0.3993], ["P", 0.6118, 0.8746, 0.4018], ["P", 0.883, 0.6257, 0.3985], ["Ga", 0.9976, 0.2455, 0.3508], ["In", 0.2536, 0.0068, 0.3527], ["Ga", 0.9983, 0.7468, 0.3525], ["In", 0.2596, 0.5108, 0.3508], ["Ga", 0.5047, 0.2515, 0.3521], ["In", 0.7464, 0.0011, 0.3549], ["Ga", 0.506, 0.7564, 0.3521], ["In", 0.7488, 0.4994, 0.3546], ["P", 0.1144, 0.125, 0.3081], ["P", 0.3856, 0.375, 0.3081], ["P", 0.1144, 0.625, 0.3081], ["P", 0.3856, 0.875, 0.3081], ["P", 0.6144, 0.125, 0.3081], ["P", 0.8856, 0.375, 0.3081], ["P", 0.6144, 0.625, 0.3081], ["P", 0.8856, 0.875, 0.3081], ["Ga", 0.0, 0.0, 0.2641], ["In", 0.25, 0.25, 0.2641], ["Ga", 0.0, 0.5, 0.2641], ["In", 0.25, 0.75, 0.2641], ["Ga", 0.5, 0.0, 0.2641], ["In", 0.75, 0.25, 0.2641], ["Ga", 0.5, 0.5, 0.2641], ["In", 0.75, 0.75, 0.2641], ["P", 0.1144, 0.375, 0.22], ["P", 0.3856, 0.125, 0.22], ["P", 0.1144, 0.875, 0.22], ["P", 0.3856, 0.625, 0.22], ["P", 0.6144, 0.375, 0.22], ["P", 0.8856, 0.125, 0.22], ["P", 0.6144, 0.875, 0.22], ["P", 0.8856, 0.625, 0.22], ["Ga", 0.0, 0.25, 0.176], ["In", 0.25, 0.0, 0.176], ["Ga", 0.0, 0.75, 0.176], ["In", 0.25, 0.5, 0.176], ["Ga", 0.5, 0.25, 0.176], ["In", 0.75, 0.0, 0.176], ["Ga", 0.5, 0.75, 0.176], ["In", 0.75, 0.5, 0.176], ["P", 0.1144, 0.125, 0.132], ["P", 0.3856, 0.375, 0.132], ["P", 0.1144, 0.625, 0.132], ["P", 0.3856, 0.875, 0.132], ["P", 0.6144, 0.125, 0.132], ["P", 0.8856, 0.375, 0.132], ["P", 0.6144, 0.625, 0.132], ["P", 0.8856, 0.875, 0.132], ["Ga", 0.0035, 0.9997, 0.0906], ["In", 0.2512, 0.2524, 0.0856], ["Ga", 0.9993, 0.4988, 0.0885], ["In", 0.2559, 0.7461, 0.0874], ["Ga", 0.4998, 0.9974, 0.0884], ["In", 0.7454, 0.2536, 0.0886], ["Ga", 0.4948, 0.4998, 0.0879], ["In", 0.7505, 0.7494, 0.089], ["P", 0.1029, 0.371, 0.0432], ["P", 0.3914, 0.1215, 0.0408], ["P", 0.1308, 0.8903, 0.0478], ["P", 0.3766, 0.612, 0.0413], ["P", 0.6055, 0.3739, 0.0448], ["P", 0.8804, 0.1168, 0.0505], ["P", 0.6154, 0.8732, 0.046], ["P", 0.8878, 0.6285, 0.0443], ["Ga", 0.9879, 0.2293, 0.0034], ["In", 0.2434, 0.0196, 0.9943], ["Ga", 0.0007, 0.7773, 0.01], ["In", 0.2091, 0.5138, 0.9971], ["Ga", 0.5275, 0.2235, 0.9981], ["In", 0.7528, 0.9995, 0.0029], ["Ga", 0.5156, 0.7303, 0.0059], ["In", 0.7554, 0.4905, 0.0055], ["O", 0.6792, 0.1801, 0.9829], ["Ta", 0.7841, 0.9859, 0.6245], ["O", 0.1113, 0.6148, 0.7108], ["O", 0.1111, 0.6098, 0.5351], ["O", 0.6334, 0.5174, 0.753], ["O", 0.0708, 0.0584, 0.4777], ["Ta", 0.5952, 0.4735, 0.8137], ["Ta", 0.3944, 0.3897, 0.6585], ["O", 0.0965, 0.8431, 0.6793], ["O", 0.8791, 0.3395, 0.9798], ["O", 0.1153, 0.6864, 0.8591], ["O", 0.7217, 0.9631, 0.7627], ["O", 0.473, 0.4779, 0.6142], ["O", 0.1314, 0.4294, 0.4764], ["Ta", 0.8333, 0.3481, 0.828], ["O", 0.5094, 0.9814, 0.898], ["Ta", 0.2181, 0.0257, 0.4986], ["O", 0.0953, 0.8683, 0.933], ["O", 0.3355, 0.2788, 0.8848], ["O", 0.5433, 0.0968, 0.7187], ["O", 0.4535, 0.4902, 0.9385], ["Ta", 0.4283, 0.8325, 0.9134], ["Ta", 0.3728, 0.1147, 0.5877], ["O", 0.9821, 0.4781, 0.8464], ["O", 0.3273, 0.7217, 0.6609], ["O", 0.6945, 0.1448, 0.8983], ["O", 0.3635, 0.2795, 0.6137], ["O", 0.8577, 0.6327, 0.7238], ["O", 0.2159, 0.8604, 0.6071], ["O", 0.3296, 0.9362, 0.4635], ["O", 0.2023, 0.377, 0.7587], ["O", 0.4307, 0.803, 0.8472], ["O", 0.7766, 0.1492, 0.6447], ["O", 0.6751, 0.6146, 0.6641], ["Ta", 0.7741, 0.2633, 0.9381], ["O", 0.6863, 0.4169, 0.9482], ["Ta", 0.6719, 0.0176, 0.5162], ["O", 0.9895, 0.795, 0.5639], ["O", 0.4709, 0.1956, 0.9447], ["O", 0.2, 0.5522, 0.9291], ["Ta", 0.9897, 0.7343, 0.7031], ["O", 0.9394, 0.9782, 0.8165], ["Ta", 0.2367, 0.5309, 0.5076], ["O", 0.8518, 0.6455, 0.5023], ["O", 0.4557, 0.2109, 0.5493], ["O", 0.9439, 0.9621, 0.621], ["O", 0.7725, 0.5176, 0.8258], ["O", 0.4411, 0.9614, 0.5849], ["Ta", 0.6939, 0.6418, 0.7244], ["O", 0.7124, 0.7435, 0.7783], ["O", 0.8637, 0.9539, 0.8986], ["O", 0.6273, 0.5959, 0.4663], ["O", 0.9201, 0.7391, 0.6517], ["O", 0.4204, 0.8278, 0.9712], ["Ta", 0.6341, 0.2374, 0.6398], ["O", 0.1136, 0.6564, 0.6231], ["O", 0.7667, 0.1247, 0.4905], ["Ta", 0.0865, 0.4058, 0.8005], ["Ta", 0.6056, 0.9398, 0.7202], ["Ta", 0.2721, 0.6837, 0.8366], ["O", 0.3235, 0.6615, 0.4933], ["O", 0.681, 0.3211, 0.8093], ["Ta", 0.0387, 0.1103, 0.8334], ["O", 0.1483, 0.8483, 0.5035], ["O", 0.5871, 0.7715, 0.7164], ["Ta", 0.0544, 0.8217, 0.6179], ["Ta", 0.3227, 0.4304, 0.9123], ["O", 0.8839, 0.1367, 0.9475], ["Ta", 0.391, 0.0952, 0.6921], ["Ta", 0.8408, 0.8685, 0.7909], ["O", 0.241, 0.8439, 0.8085], ["O", 0.4945, 0.7502, 0.6093], ["O", 0.6287, 0.313, 0.5908], ["O", 0.6984, 0.5969, 0.5682], ["Ta", 0.6454, 0.6867, 0.6126], ["O", 0.2774, 0.1689, 0.4841], ["Ta", 0.6991, 0.9828, 0.8967], ["O", 0.3537, 0.2556, 0.6941], ["Ta", 0.3125, 0.9833, 0.7955], ["Ta", 0.3941, 0.1242, 0.9006], ["Ta", 0.5648, 0.7997, 0.8115], ["O", 0.3215, 0.4436, 0.5479], ["Ta", 0.9891, 0.9983, 0.9368], ["O", 0.6752, 0.8856, 0.8444], ["O", 0.5337, 0.7107, 0.9109], ["O", 0.0975, 0.6532, 0.4583], ["O", 0.7059, 0.0351, 0.5749], ["O", 0.4411, 0.4238, 0.792], ["O", 0.2983, 0.0232, 0.9301], ["O", 0.5299, 0.0438, 0.4899], ["O", 0.9314, 0.8481, 0.4685], ["O", 0.3122, 0.0354, 0.7381], ["O", 0.3048, 0.0483, 0.6422], ["O", 0.3566, 0.6552, 0.7823], ["O", 0.0829, 0.1042, 0.9764], ["Ta", 0.0228, 0.7402, 0.5084], ["O", 0.7913, 0.4013, 0.4909], ["O", 0.8931, 0.1921, 0.8276], ["O", 0.2402, 0.0666, 0.5564], ["O", 0.1078, 0.68, 0.9823], ["O", 0.561, 0.6366, 0.8203], ["O", 0.2651, 0.3646, 0.9608], ["O", 0.7472, 0.6158, 0.8966], ["O", 0.2403, 0.4545, 0.6432], ["O", 0.1104, 0.2732, 0.8324], ["O", 0.8255, 0.3384, 0.8876], ["O", 0.5629, 0.3466, 0.6751], ["O", 0.2805, 0.7642, 0.8996], ["O", 0.6785, 0.9285, 0.949], ["O", 0.5763, 0.4604, 0.8718], ["Ta", 0.7207, 0.5368, 0.5099], ["O", 0.3666, 0.4407, 0.4646], ["O", 0.9393, 0.375, 0.7781], ["Ta", 0.2135, 0.6051, 0.6634], ["O", 0.5699, 0.4488, 0.5266], ["O", 0.7187, 0.9475, 0.678], ["O", 0.8874, 0.7465, 0.8311], ["O", 0.0686, 0.0734, 0.8876], ["O", 0.6233, 0.6256, 0.9798], ["O", 0.516, 0.1262, 0.6365], ["Ta", 0.1187, 0.7015, 0.9204], ["Ta", 0.3219, 0.5009, 0.7636], ["Ta", 0.3754, 0.8637, 0.6295], ["O", 0.4836, 0.9082, 0.7751], ["O", 0.1827, 0.5522, 0.8018], ["O", 0.9164, 0.901, 0.982], ["O", 0.7074, 0.8678, 0.5017], ["O", 0.9609, 0.6503, 0.9143], ["O", 0.4573, 0.9248, 0.6777], ["Ta", 0.8844, 0.6116, 0.8624], ["O", 0.3586, 0.5095, 0.706], ["O", 0.33, 0.5486, 0.8646], ["O", 0.7296, 0.824, 0.61], ["Ta", 0.4712, 0.3791, 0.5644], ["Ta", 0.6084, 0.555, 0.9222], ["O", 0.3732, 0.0672, 0.841], ["O", 0.1647, 0.0641, 0.799], ["O", 0.9388, 0.8402, 0.7466]]}, "structure_after_r2scan": {"lattice_angstrom": [[11.355, 0.0, 0.0], [0.0, 11.355, 0.0], [0.0, 0.0, 32.251]], "sites_fractional": [["Ga", 0.9922, 0.9757, 0.4359], ["In", 0.2676, 0.3013, 0.4398], ["Ga", 0.041, 0.5158, 0.4339], ["In", 0.2557, 0.7658, 0.4431], ["Ga", 0.4682, 0.0012, 0.4382], ["In", 0.7648, 0.2631, 0.4475], ["Ga", 0.497, 0.5123, 0.4378], ["In", 0.7657, 0.7657, 0.4496], ["P", 0.1174, 0.3734, 0.3887], ["P", 0.3838, 0.1448, 0.3951], ["P", 0.1191, 0.8718, 0.3918], ["P", 0.3898, 0.6419, 0.3948], ["P", 0.6144, 0.3697, 0.4002], ["P", 0.8863, 0.1291, 0.399], ["P", 0.6102, 0.8744, 0.4015], ["P", 0.8817, 0.6263, 0.3987], ["Ga", 0.9971, 0.2452, 0.3503], ["In", 0.254, 0.0073, 0.3525], ["Ga", 0.9975, 0.7463, 0.3522], ["In", 0.2586, 0.5095, 0.351], ["Ga", 0.505, 0.2521, 0.3515], ["In", 0.7461, 0.0009, 0.3549], ["Ga", 0.5064, 0.7564, 0.3515], ["In", 0.7489, 0.4994, 0.3546], ["P", 0.1144, 0.125, 0.3081], ["P", 0.3856, 0.375, 0.3081], ["P", 0.1144, 0.625, 0.3081], ["P", 0.3856, 0.875, 0.3081], ["P", 0.6144, 0.125, 0.3081], ["P", 0.8856, 0.375, 0.3081], ["P", 0.6144, 0.625, 0.3081], ["P", 0.8856, 0.875, 0.3081], ["Ga", 0.0, 0.0, 0.2641], ["In", 0.25, 0.25, 0.2641], ["Ga", 0.0, 0.5, 0.2641], ["In", 0.25, 0.75, 0.2641], ["Ga", 0.5, 0.0, 0.2641], ["In", 0.75, 0.25, 0.2641], ["Ga", 0.5, 0.5, 0.2641], ["In", 0.75, 0.75, 0.2641], ["P", 0.1144, 0.375, 0.22], ["P", 0.3856, 0.125, 0.22], ["P", 0.1144, 0.875, 0.22], ["P", 0.3856, 0.625, 0.22], ["P", 0.6144, 0.375, 0.22], ["P", 0.8856, 0.125, 0.22], ["P", 0.6144, 0.875, 0.22], ["P", 0.8856, 0.625, 0.22], ["Ga", 0.0, 0.25, 0.176], ["In", 0.25, 0.0, 0.176], ["Ga", 0.0, 0.75, 0.176], ["In", 0.25, 0.5, 0.176], ["Ga", 0.5, 0.25, 0.176], ["In", 0.75, 0.0, 0.176], ["Ga", 0.5, 0.75, 0.176], ["In", 0.75, 0.5, 0.176], ["P", 0.1144, 0.125, 0.132], ["P", 0.3856, 0.375, 0.132], ["P", 0.1144, 0.625, 0.132], ["P", 0.3856, 0.875, 0.132], ["P", 0.6144, 0.125, 0.132], ["P", 0.8856, 0.375, 0.132], ["P", 0.6144, 0.625, 0.132], ["P", 0.8856, 0.875, 0.132], ["Ga", 0.0028, 0.0001, 0.0903], ["In", 0.2515, 0.252, 0.0859], ["Ga", 0.9999, 0.4987, 0.0884], ["In", 0.2562, 0.7458, 0.0871], ["Ga", 0.4999, 0.9967, 0.088], ["In", 0.7473, 0.2505, 0.0885], ["Ga", 0.4963, 0.4988, 0.0876], ["In", 0.7505, 0.7484, 0.0885], ["P", 0.1034, 0.3704, 0.0424], ["P", 0.3919, 0.1224, 0.0404], ["P", 0.1301, 0.8904, 0.0471], ["P", 0.3777, 0.6108, 0.0406], ["P", 0.6084, 0.3726, 0.0439], ["P", 0.8787, 0.1127, 0.0487], ["P", 0.6134, 0.8703, 0.0444], ["P", 0.8887, 0.6268, 0.043], ["Ga", 0.9884, 0.2284, 0.003], ["In", 0.239, 0.0249, 0.9947], ["Ga", 0.0021, 0.7751, 0.0088], ["In", 0.2128, 0.5117, 0.9961], ["Ga", 0.5291, 0.224, 0.9974], ["In", 0.7519, 0.9915, 0.0], ["Ga", 0.5169, 0.7257, 0.0039], ["In", 0.7643, 0.4803, 0.0039], ["O", 0.6779, 0.1706, 0.9812], ["Ta", 0.7735, 0.9759, 0.6254], ["O", 0.1056, 0.6084, 0.7097], ["O", 0.1167, 0.6129, 0.5328], ["O", 0.6418, 0.4998, 0.75], ["O", 0.0721, 0.0619, 0.4755], ["Ta", 0.5993, 0.4685, 0.813], ["Ta", 0.3958, 0.3907, 0.6579], ["O", 0.0894, 0.8383, 0.6791], ["O", 0.8796, 0.3318, 0.977], ["O", 0.1162, 0.6797, 0.8588], ["O", 0.7058, 0.9407, 0.7643], ["O", 0.4805, 0.4767, 0.614], ["O", 0.1369, 0.435, 0.4757], ["Ta", 0.834, 0.3433, 0.8267], ["O", 0.5061, 0.9766, 0.8952], ["Ta", 0.2174, 0.0275, 0.4972], ["O", 0.103, 0.8698, 0.932], ["O", 0.3399, 0.2795, 0.8824], ["O", 0.5408, 0.0946, 0.7177], ["O", 0.4571, 0.4866, 0.9382], ["Ta", 0.4401, 0.8207, 0.9072], ["Ta", 0.3694, 0.1155, 0.5872], ["O", 0.9858, 0.4695, 0.8475], ["O", 0.3215, 0.722, 0.6607], ["O", 0.6945, 0.1324, 0.8958], ["O", 0.3637, 0.2808, 0.6127], ["O", 0.8515, 0.6203, 0.7172], ["O", 0.2077, 0.8589, 0.6066], ["O", 0.3268, 0.9379, 0.4616], ["O", 0.2036, 0.3737, 0.7575], ["O", 0.4373, 0.795, 0.8417], ["O", 0.7681, 0.1331, 0.65], ["O", 0.6479, 0.6349, 0.6669], ["Ta", 0.7699, 0.2516, 0.9366], ["O", 0.6856, 0.4048, 0.9471], ["Ta", 0.6689, 0.0185, 0.5167], ["O", 0.9871, 0.7919, 0.5629], ["O", 0.477, 0.1993, 0.9429], ["O", 0.209, 0.5552, 0.9285], ["Ta", 0.9848, 0.7282, 0.7027], ["O", 0.9343, 0.9736, 0.8151], ["Ta", 0.2445, 0.5303, 0.5073], ["O", 0.8524, 0.6466, 0.5019], ["O", 0.4595, 0.2059, 0.5492], ["O", 0.9338, 0.9565, 0.6207], ["O", 0.7753, 0.5128, 0.8249], ["O", 0.4349, 0.9614, 0.5847], ["Ta", 0.6912, 0.6344, 0.7263], ["O", 0.7317, 0.7224, 0.7777], ["O", 0.8647, 0.9474, 0.8966], ["O", 0.6273, 0.5954, 0.4669], ["O", 0.9154, 0.7347, 0.6499], ["O", 0.4292, 0.8126, 0.9647], ["Ta", 0.6318, 0.2294, 0.6428], ["O", 0.1106, 0.6532, 0.6221], ["O", 0.7621, 0.1257, 0.4906], ["Ta", 0.0885, 0.4014, 0.7998], ["Ta", 0.5903, 0.9344, 0.7207], ["Ta", 0.2725, 0.6805, 0.8348], ["O", 0.3259, 0.6621, 0.4915], ["O", 0.6818, 0.3156, 0.808], ["Ta", 0.0353, 0.1061, 0.8308], ["O", 0.147, 0.8514, 0.5027], ["O", 0.5664, 0.7636, 0.7354], ["Ta", 0.0431, 0.8168, 0.6171], ["Ta", 0.3267, 0.4284, 0.911], ["O", 0.8795, 0.1271, 0.9457], ["Ta", 0.3854, 0.0953, 0.6918], ["Ta", 0.8375, 0.8571, 0.7933], ["O", 0.2365, 0.8415, 0.8088], ["O", 0.4781, 0.7486, 0.6053], ["O", 0.6305, 0.3031, 0.5934], ["O", 0.6906, 0.5951, 0.568], ["Ta", 0.6272, 0.6832, 0.6115], ["O", 0.2793, 0.1697, 0.483], ["Ta", 0.7007, 0.9702, 0.8932], ["O", 0.3498, 0.2556, 0.6925], ["Ta", 0.3068, 0.9816, 0.7953], ["Ta", 0.3961, 0.125, 0.9004], ["Ta", 0.5653, 0.7939, 0.8018], ["O", 0.3307, 0.443, 0.5475], ["Ta", 0.9903, 0.9959, 0.9352], ["O", 0.6771, 0.8726, 0.84], ["O", 0.5485, 0.701, 0.904], ["O", 0.0927, 0.6587, 0.4559], ["O", 0.7034, 0.0339, 0.5762], ["O", 0.4443, 0.4219, 0.79], ["O", 0.2935, 0.0409, 0.9313], ["O", 0.5278, 0.0416, 0.4896], ["O", 0.9307, 0.85, 0.4676], ["O", 0.3052, 0.0401, 0.7371], ["O", 0.3004, 0.0448, 0.642], ["O", 0.3528, 0.6536, 0.7796], ["O", 0.0794, 0.1054, 0.9746], ["Ta", 0.0246, 0.7406, 0.5066], ["O", 0.7944, 0.4039, 0.4893], ["O", 0.8929, 0.1884, 0.8192], ["O", 0.2383, 0.0717, 0.5555], ["O", 0.1133, 0.6806, 0.9814], ["O", 0.5615, 0.6318, 0.8134], ["O", 0.2637, 0.3629, 0.9585], ["O", 0.7599, 0.5941, 0.8985], ["O", 0.2443, 0.4572, 0.6406], ["O", 0.1101, 0.2677, 0.8312], ["O", 0.8255, 0.3238, 0.8852], ["O", 0.5604, 0.3441, 0.6759], ["O", 0.2851, 0.7649, 0.8954], ["O", 0.6777, 0.9165, 0.9453], ["O", 0.5762, 0.4582, 0.87], ["Ta", 0.7228, 0.5371, 0.5096], ["O", 0.3689, 0.4411, 0.4637], ["O", 0.942, 0.3798, 0.7768], ["Ta", 0.21, 0.6035, 0.6628], ["O", 0.5758, 0.4378, 0.5259], ["O", 0.7033, 0.9242, 0.6788], ["O", 0.891, 0.7414, 0.8335], ["O", 0.0641, 0.0696, 0.8853], ["O", 0.6255, 0.6208, 0.9778], ["O", 0.51, 0.1236, 0.6367], ["Ta", 0.1263, 0.7034, 0.9202], ["Ta", 0.3225, 0.4969, 0.7626], ["Ta", 0.3643, 0.8644, 0.6288], ["O", 0.4691, 0.9212, 0.7752], ["O", 0.184, 0.5483, 0.8009], ["O", 0.9175, 0.8962, 0.9795], ["O", 0.7079, 0.8712, 0.5011], ["O", 0.9676, 0.6523, 0.9153], ["O", 0.4506, 0.9177, 0.6787], ["Ta", 0.8946, 0.6043, 0.8643], ["O", 0.3579, 0.5084, 0.7046], ["O", 0.3339, 0.5479, 0.8632], ["O", 0.7147, 0.8187, 0.6081], ["Ta", 0.4771, 0.3739, 0.5645], ["Ta", 0.6126, 0.5481, 0.9225], ["O", 0.3593, 0.0649, 0.8411], ["O", 0.1539, 0.0589, 0.7947], ["O", 0.9332, 0.8273, 0.7474]]}, "definitions": "The barrier for holes is the channel's valence edge less the insulator's, and that for electrons is the insulator's conduction edge less the channel's. By our own rule, the glass's valence edge passes over one filled level for every 20 anions, which in oxides usually puts it 0.2 to 0.7 eV under the highest, and with nitrogen can put it further. Its conduction edge passes over up to as many empty levels that are spread over fewer than ten atoms.", "run_times": ["r²SCAN and HSE06 on the channel's crystal in our DFT code (8 atoms): 85 s on 16 vCPUs (Intel Xeon).", "melt, quench and vibrations of the glass with PET-MAD, 6 runs (98 atoms): 900 to 1,981 s each on 4 vCPUs (AMD EPYC, Intel Xeon).", "r²SCAN relaxation of the glass in our DFT code, 6 runs (98 atoms): 135 to 507 s each on 16 vCPUs (AMD EPYC, Intel Xeon).", "levels of the glass in our DFT code, once with HSE06 and twice with dielectric-dependent PBE0, 6 runs (98 atoms): 205 to 414 s each on 16 vCPUs (AMD EPYC).", "melt and quench of the insulator on the channel with PET-MAD, 10 runs (226 atoms): 549 to 1,226 s each on 16 vCPUs (AMD EPYC, Intel Xeon).", "r²SCAN relaxation of the stack in our DFT code, 10 runs (226 atoms): 208 to 638 s each on 16 vCPUs (AMD EPYC, Intel Xeon)."]}